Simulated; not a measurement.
{"formula": "CaAlSi", "space_group": "P6_3/mmc", "property": "optical response and colour of a metal", "method": {"name": "r²SCAN", "program": "dft", "known_error": "In our tests on 21 metals, its reflectance near 633 nm missed the measured one by 4 percentage points in the median, but by 19 to 28 in copper, TiN and AuAl₂, and in an earlier test by 38 in VN."}, "notes": ["The spectrum is that of independent particles, without local fields or spin–orbit coupling. The free electrons' damping isn't calculated, but taken as 0.1 eV. The transitions between bands are smeared by 0.1 eV, and their lifetimes, which would smooth peaks and dips, are left out.", "A reflectance is a flat surface's at normal incidence, and the colour is that of its mirror reflection in daylight. They and ε are means over polarisations. The film is free-standing and has that mean ε, and the sunlight is AM1.5G. The sphere is far smaller than the wavelength, and a value for a range is a mean over photon energy. The dip is the lowest clear local minimum from 390 to 750 nm, and its place is only rough.", "The lowest plasmon is taken as the first energy at which ε₁ rises through zero with an ε₂ under 2, or under 5 if that zero is sharp. The strongest peak of energy loss can lie far higher. Over 8 eV ε₁ often grazes zero, so the plasmon can be many eV wide, and another zero could have counted. Its energy hasn't been tested against measurement."], "values": {"unscreened_plasma_energy_of_free_electrons_eV": 3.6, "least_unscreened_plasma_energy_over_polarisations_eV": 2.25, "polarisation_of_plasmon_and_onset": "across c", "lowest_plasmon_eV": 13.84, "interband_onset_eV": null, "reflectance_percent": {"450 nm": 41, "550 nm": 42, "633 nm": 38, "650 nm": 37}, "permittivity_at_633_nm": {"ε1": 5.0, "ε2": 9.6}, "dip_in_reflectance": {"wavelength_nm": 720, "reflectance_percent": 36}, "interband_ε2": {"0.5 eV": 34, "0.75 eV": 12, "1 eV": 8.9, "1.25 eV": 13, "1.5 eV": 10, "2 eV": 8.9, "3 eV": 11, "5 eV": 6.8}, "colour_CIELAB": {"L*": 70, "a*": -4, "b*": 1, "C*": 4}, "sunlight_absorbed_by_an_opaque_piece_percent": 56, "daylight_through_a_10_nm_film_percent": 41, "width_of_hyperbolic_range_eV": 0.0, "absorption_of_a_small_sphere_in_water_um2_per_um3": {"400 to 700 nm": 14, "700 to 1350 nm": 9.3}, "mean_interband_ε2_from_800_to_2500_nm": 13}, "structure": {"cell": {"a": 4.191, "c": 26.361}, "sites": [["Ca", "2a", 0, 0, 0], ["Ca", "4e", 0, 0, 0.1676], ["Al", "2c", "1/3", "2/3", 0.25], ["Al", "4f", "1/3", "2/3", 0.0899], ["Si", "2d", "1/3", "2/3", 0.75], ["Si", "4f", "1/3", "2/3", 0.5786]], "relaxed_in": "r²SCAN", "starting_structure": "a calculated one from the Materials Project"}, "ground_state": {"method": "r²SCAN", "program": "dft", "energy_above_hull_meV_per_atom": 0, "magnetic_order": "none"}, "notes_on_the_results": {"notes": ["The free electrons' plasma energy is 3.60 eV (4.1 across c and 2.2 along c). The plasmon is given for light polarised across c, where the crystal conducts best. That polarisation's ε₁ first rises through zero at 1.06 eV, but with an ε₂ of 7.2 that is too damped to count as a plasmon. The lowest zero that is sharp, or has little loss, is the plasmon at 13.84 eV.", "Up to 8 eV, the mean ε₂ of the transitions between bands has local peaks of 45 at 0.4 eV, 14 at 1.3 eV, 15 at 2.7 eV and 21 at 3.6 eV. For light polarised across c, the ε₂ of the transitions between bands is already over 1 at 0.3 eV, the lowest energy that is looked at, so no onset is given. A clear window, in which it stays under 1 just above the plasmon, is looked for only where the plasmon lies under 5 eV.", "At 633 nm, by axis, ε is 8.4 + 6.3i across c and −1.8 + 16i along c. Depending on the polarisation, it reflects 30% across c and 53% along c, a contrast of 22 points by the unrounded values.", "Between 0.5 and 5 eV, a small sphere of it in water absorbs with its most prominent peak at 1.04 eV, where its cross-section for each volume is 12 μm² per μm³ and ε is −1.2 + 7.5i for the polarisation that absorbs most. By 5 eV that cross-section has risen further, to 69. The sphere's plasmon needs ε₁ near −3.5 and a small ε₂.", "From 5.41 eV to 6.28 eV, ε₁ is negative for one polarisation and positive for another, and that is the widest of several such stretches. But to count as hyperbolic it has to be larger in size than ε₂ in both, and no such range is 0.05 eV wide. Within that stretch it comes nearest at 6.12 eV, where ε is −3.9 + 3.6i across c and 1.0 + 7.2i along c."]}, "run_times": {"this_property": ["r²SCAN single point with independent-particle optics (18 atoms, 242 k-points, 143 empty bands): 42 min on 4 vCPUs (AMD EPYC)."]}}